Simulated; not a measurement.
{"formula": "CePdAl3", "space_group": "I4mm", "property": "relaxed structure and formation energy", "method": {"name": "r²SCAN", "program": "dft", "known_error": "On alloys and other crystals with few anions or none in our tests, it missed measured formation enthalpies by 0.05 eV per atom and volumes by 1.5% on average."}, "notes": ["A learned potential took the relaxation's first steps, and DFT finished it. No distortion of lower symmetry was looked for, except any that an order of spins or orbitals brings, so the crystal may be unstable against one.", "The hull is built from a list of measured and predicted phases of these elements, in the same method. Most of those were relaxed by a learned potential and then loosely by DFT, which in a few left the potential's cell as it was.", "In our tests the cohesive energies of 22 transition metals missed by 0.4 eV per atom on average, and a compound carries its elements' errors in proportion.", "The states at the Fermi level are averaged over about 0.1 eV.", "A label such as Al1 counts that element's sites, in the structure's order.", "The formation energy is relative to fcc Ce, fcc Pd (ferromagnetic in r²SCAN, unlike the real metal; the moments lower it by about 10 meV per atom) and fcc Al.", "r²SCAN leaves the 4f electron of trivalent Ce at the Fermi level, which can make an insulator a metal. A partly filled 4f shell has several states in r²SCAN, and a calculation can end in one that is up to 0.1 eV per atom above the lowest.", "r²SCAN can give a metal moments that are too large, or that the real one lacks, and can choose the wrong order.", "The moment on Ce is the spin alone, without the orbital moment, which opposes the spin and is usually larger."], "caution": "Some of these results are doubtful; see the notes after them.", "values": {"formation_energy_eV_per_atom": -0.714, "energy_above_hull_meV_per_atom": 0, "cohesive_energy_eV_per_atom": 4.48, "band_gap_eV": 0.0, "states_at_fermi_level_per_eV_per_atom": 0.72, "unenhanced_sommerfeld_coefficient_mJ_per_K2_per_mol_of_atoms": 1.69, "density_g_per_cm3": 5.46, "volume_Å3_per_atom": 19.9, "magnetic_order": "antiferromagnetic", "kind_of_order_is_decided_in_this_method": false, "net_moment_μB_per_formula_unit": 0.0, "dimensions_of_bonding": 3, "is_polar": true, "nearest_neighbours_Å": {"Pd–Al": 2.45, "Ce–Al": 3.19}, "neighbours": {"Ce": "12 Al (4 at 3.19, 4 at 3.37 and 4 at 3.51 Å) and 4 Pd at 3.41 Å", "Pd": "5 Al (1 at 2.45 and 4 at 2.49 Å) and 4 Ce at 3.41 Å", "Al1": "1 Pd at 2.45 Å, 4 Al at 2.72 Å and 4 Ce at 3.19 Å", "Al2": "2 Pd at 2.49 Å, 6 Al (2 at 2.72 and 4 at 3.05 Å) and 4 Ce (2 at 3.37 and 2 at 3.51 Å) [distorted cuboctahedron]"}, "lowest_mixture_of_other_formulas": [{"formula": "Ce3Pd2Al7", "space_group": "R-3m", "share_of_atoms": 0.626, "formation_energy_eV_per_atom": -0.692, "structure_is_from": "OQMD"}, {"formula": "Ce4Pd9Al24", "space_group": "P-1", "share_of_atoms": 0.322, "formation_energy_eV_per_atom": -0.723, "structure_is_by_analogy": true}, {"formula": "CePd2Al3", "space_group": "P6/mmm", "share_of_atoms": 0.052, "formation_energy_eV_per_atom": -0.862, "structure_is_from": "the Materials Project"}], "energy_above_that_mixture_meV_per_atom": -3}, "measured": ["Measured on CePdAl3 (alloy, I4mm): band gap 0 eV (metallic, no gap)."], "structure": {"cell": {"a": 4.311, "c": 10.708}, "sites": [["Ce", "2a", 0, 0, 0], ["Pd", "2a", 0, 0, 0.3574], ["Al", "2a", 0, 0, 0.5865], ["Al", "4b", 0, 0.5, 0.2415]], "relaxed_in": "r²SCAN", "before_relaxation": {"source": "a calculated one from the Open Quantum Materials Database", "space_group": "I4mm", "cell": {"a": 4.351, "c": 10.754}, "sites": [["Ce", "2a", 0, 0, 0], ["Pd", "2a", 0, 0, 0.3594], ["Al", "2a", 0, 0, 0.589], ["Al", "4b", 0, 0.5, 0.2445]]}}, "notes_on_the_results": {"notes": ["Another structure of this formula, one built by analogy in space group Cmcm, lies 4 meV per atom below the crystal, which counts as a tie, and its volume is about 2% smaller.", "The magnetic order is undecided, since the lowest states are too close to rank with confidence."]}, "run_times": {"relaxation_and_ground_state": ["r²SCAN single point, 7 runs: from 23 s (5 atoms, 512 k-points, light settings) to 2.8 min (10 atoms, 256 k-points, spin-polarised, light settings) on 4 vCPUs (AMD EPYC), summing to 10 min.", "r²SCAN single point, 4 runs (10 atoms, spin-polarised): from 48 s (288 k-points, light settings) to 5.2 min (480 k-points) on 16 vCPUs (AMD EPYC), summing to 11 min.", "r²SCAN relaxation (5 atoms, 400 k-points, spin-polarised, 6 steps): 1.9 min on 4 vCPUs (AMD EPYC).", "r²SCAN relaxation (10 atoms, 240 k-points, spin-polarised, 5 steps): 2.2 min on 16 vCPUs (AMD EPYC).", "r²SCAN single point with band energies (10 atoms, 480 k-points, bands at 314 k-points, spin-polarised): 1.9 min on 16 vCPUs (AMD EPYC).", "Together these used 4.9 vCPU-hours."]}}